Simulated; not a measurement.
{"formula": "Rh2TaSi", "space_group": "Cmcm", "property": "optical response and colour of a metal", "method": {"name": "r²SCAN", "program": "dft", "known_error": "In our tests on 21 metals, its reflectance near 633 nm missed the measured one by 4 percentage points in the median, but by 19 to 28 in copper, TiN and AuAl₂, and in an earlier test by 38 in VN."}, "notes": ["The spectrum is that of independent particles, without local fields or spin–orbit coupling. The free electrons' damping isn't calculated, but taken as 0.1 eV. The transitions between bands are smeared by 0.1 eV, and their lifetimes, which would smooth peaks and dips, are left out.", "A reflectance is a flat surface's at normal incidence, and the colour is that of its mirror reflection in daylight. They and ε are means over polarisations. The film is free-standing and has that mean ε, and the sunlight is AM1.5G. The sphere is far smaller than the wavelength, and a value for a range is a mean over photon energy.", "The lowest plasmon is taken as the first energy at which ε₁ rises through zero with an ε₂ under 2, or under 5 if that zero is sharp. The strongest peak of energy loss can lie far higher. Over 8 eV ε₁ often grazes zero, so the plasmon can be many eV wide, and another zero could have counted. Its energy hasn't been tested against measurement."], "values": {"unscreened_plasma_energy_of_free_electrons_eV": 3.7, "least_unscreened_plasma_energy_over_polarisations_eV": 3.17, "polarisation_of_plasmon_and_onset": "along a", "lowest_plasmon_eV": 22.04, "interband_onset_eV": null, "reflectance_percent": {"450 nm": 54, "550 nm": 55, "633 nm": 58, "650 nm": 57}, "permittivity_at_633_nm": {"ε1": 9.4, "ε2": 31}, "interband_ε2": {"0.5 eV": 15, "0.75 eV": 22, "1 eV": 28, "1.25 eV": 26, "1.5 eV": 31, "2 eV": 31, "3 eV": 22, "5 eV": 9.3}, "colour_CIELAB": {"L*": 79, "a*": 1, "b*": 1, "C*": 2}, "sunlight_absorbed_by_an_opaque_piece_percent": 44, "daylight_through_a_10_nm_film_percent": 16, "width_of_hyperbolic_range_eV": 0.0, "absorption_of_a_small_sphere_in_water_um2_per_um3": {"400 to 700 nm": 9.8, "700 to 1350 nm": 3.2}, "mean_interband_ε2_from_800_to_2500_nm": 25}, "structure": {"cell": {"a": 3.589, "b": 9.439, "c": 6.802}, "sites": [["Rh", "8f", 0, 0.1371, 0.047], ["Ta", "4c", 0, 0.4453, 0.25], ["Si", "4c", 0, 0.7283, 0.25]], "relaxed_in": "r²SCAN", "starting_structure": "a calculated one from the Alexandria database"}, "ground_state": {"method": "r²SCAN", "program": "dft", "energy_above_hull_meV_per_atom": 44, "magnetic_order": "none"}, "notes_on_the_results": {"notes": ["The free electrons' plasma energy is 3.70 eV (4.5 along a, 3.2 along b and 3.3 along c). The plasmon is given for light polarised along a, where the crystal conducts best. That polarisation's ε₁ first rises through zero at 0.72 eV, but with an ε₂ of 24 that is too damped to count as a plasmon. The lowest zero that is sharp, or has little loss, is the plasmon at 22.04 eV.", "Up to 8 eV, the mean ε₂ of the transitions between bands has a local peak of 31 at 1.9 eV. For light polarised along a, the ε₂ of the transitions between bands is already over 1 at 0.3 eV, the lowest energy that is looked at, so no onset is given. A clear window, in which it stays under 1 just above the plasmon, is looked for only where the plasmon lies under 5 eV.", "At 633 nm, depending on the polarisation, it reflects 56% along a, 59% along b and 57% along c, a contrast of 3 points.", "The absorption of a small sphere of it in water has no strong, clear peak between 0.5 and 5 eV, but rises to 56 μm² per μm³ by 5 eV. The sphere's plasmon needs ε₁ near −3.5 and a small ε₂.", "From 5.55 eV to 7.28 eV, ε₁ is negative for one polarisation and positive for another, and that is the widest of several such stretches. But to count as hyperbolic it has to be larger in size than ε₂ in both, and no such range is 0.05 eV wide. Within that stretch it comes nearest at 5.88 eV, where ε is −2.5 + 8.5i along a, 0.73 + 7.3i along b and −1.9 + 8.5i along c."]}, "run_times": {"this_property": ["r²SCAN single point with independent-particle optics (8 atoms, 540 k-points, 270-point k-mesh for the optics, 118 bands, k·p interpolation between the k-points): 2.0 min on 4 vCPUs (Intel Xeon)."]}}